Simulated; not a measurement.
{"formula": "K2RuO3", "space_group": "P6_3/m", "property": "relaxed structure and formation energy", "method": {"name": "r²SCAN", "program": "dft", "known_error": "On oxides and halides in our tests, it missed measured formation enthalpies by 0.07 eV per atom and volumes by 1% on average. Its competing phases and elements may have used any of our builds. Put on one zero, their energies agreed within 0.13 meV per atom in nine of ten, but about one magnetic run in fifty ended in another state."}, "notes": ["A learned potential took the relaxation's first steps, and DFT finished it. No distortion of lower symmetry was looked for, except any that an order of spins or orbitals brings, so the crystal may be unstable against one.", "The hull is built from a list of measured and predicted phases of these elements, in the same method. Most of those were relaxed by a learned potential and then loosely by DFT, which in a few left the potential's cell as it was.", "In our tests the cohesive energies of 22 transition metals missed by 0.4 eV per atom on average, and a compound carries its elements' errors in proportion.", "A label such as K1 counts that element's sites, in the structure's order.", "The formation energy is relative to bcc K, hcp Ru and O₂ molecules.", "The calculation leaves out spin–orbit coupling, which is strong on Ru, and can change or remove the moments, and with them the order and any gap.", "r²SCAN can choose the wrong magnetic order, or give one to a crystal that really has none."], "caution": "Some of these results are doubtful; see the notes after them.", "values": {"formation_energy_eV_per_atom": -1.418, "energy_above_hull_meV_per_atom": 21, "cohesive_energy_eV_per_atom": 4.17, "band_gap_eV": 1.97, "gap_is_direct": true, "least_direct_gap_eV": 1.97, "density_g_per_cm3": 2.97, "volume_Å3_per_atom": 21.15, "magnetic_order": "antiferromagnetic", "kind_of_order_is_decided_in_this_method": true, "net_moment_μB_per_formula_unit": 0.0, "dimensions_of_bonding": 3, "is_polar": false, "nearest_neighbours_Å": {"Ru–O": 1.77, "K–O": 2.7}, "neighbours": {"K1": "6 O at 2.73 Å [KO₆ octahedron, angles 81 to 99°]", "K2": "3 O at 2.70 Å [KO₃ trigonal plane]", "Ru": "3 O at 1.77 Å [RuO₃ trigonal plane]", "O": "1 Ru at 1.77 Å and 3 K (1 at 2.70 and 2 at 2.73 Å)"}, "shortest_distances_of_other_pairs_Å": {"K–K": 3.6, "K–Ru": 3.6}, "lowest_mixture_of_other_formulas": [{"formula": "K3RuO4", "space_group": "P-1", "share_of_atoms": 0.667, "formation_energy_eV_per_atom": -1.488, "structure_is_by_analogy": true}, {"formula": "K3Ru2O6", "space_group": "R3", "share_of_atoms": 0.306, "formation_energy_eV_per_atom": -1.464, "structure_is_by_analogy": true}, {"formula": "Ru", "share_of_atoms": 0.028}], "energy_above_that_mixture_meV_per_atom": 21}, "structure": {"cell": {"a": 6.381, "c": 7.197}, "sites": [["K", "2b", 0, 0, 0], ["K", "2c", "1/3", "2/3", 0.25], ["Ru", "2d", "2/3", "1/3", 0.25], ["O", "6h", 0.3595, 0.1016, 0.25]], "relaxed_in": "r²SCAN", "before_relaxation": {"source": "a calculated one from the Open Quantum Materials Database", "space_group": "P-3", "cell": {"a": 6.354, "c": 7.048}, "sites": [["K", "1a", 0, 0, 0], ["K", "1b", 0, 0, 0.5], ["K", "2d", "1/3", "2/3", 0.24], ["Ru", "2d", "1/3", "2/3", 0.7495], ["O", "6g", 0.0963, 0.3549, 0.7528]]}}, "notes_on_the_results": {"notes": ["The crystal's relaxation began in space group P-3 with 12 atoms in the primitive cell, and ended within 0.03 Å of the higher symmetry of space group P6_3/m.", "Another structure of this formula, one built by analogy with a form of Na₂RuO₃, in space group C2/m, lies 55 meV per atom above the crystal.", "The relaxed crystal is itself among the listed phases, one from OQMD.", "The band gap is direct, at L. The valence bands are as high at H, to within 0.01 eV.", "Without a U, the gap in r²SCAN of a compound with moments on an open d shell can be several times too narrow."]}, "run_times": {"relaxation_and_ground_state": ["The learned potential PET-MAD, first guess at the structure, which DFT may not use (12 atoms): 7 s on 4 vCPUs (AMD EPYC).", "r²SCAN single point, 9 runs: from 6 s (12 atoms, 3×3×3 k-mesh, light settings) to 18 s (12 atoms, 6×6×6 k-mesh, spin-polarised) on 4 vCPUs, summing to 97 s.", "r²SCAN single point, 3 runs (24 atoms, spin-polarised, light settings): from 9 s (32 k-points) to 15 s (24 k-points) on 16 vCPUs, summing to 35 s.", "r²SCAN relaxation, 3 runs (12 atoms, spin-polarised): from 13 s (4×4×4 k-mesh, 6 steps) to 29 s (144 k-points, 2 steps) on 16 vCPUs (Intel Xeon), summing to 67 s.", "r²SCAN single point with band energies, 2 runs (12 atoms, 144 k-points, spin-polarised): 26 s (bands at 78 k-points) and 27 s (bands at 75 k-points) on 16 vCPUs (Intel Xeon).", "Together these used 48 vCPU-minutes."]}}